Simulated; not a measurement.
{"formula": "Hf3Zr3GeSb2", "space_group": "P-62m", "property": "optical response and colour of a metal", "method": {"name": "r²SCAN", "program": "dft", "known_error": "In our tests on 21 metals, its reflectance near 633 nm missed the measured one by 4 percentage points in the median, but by 19 to 28 in copper, TiN and AuAl₂, and in an earlier test by 38 in VN."}, "notes": ["The spectrum is that of independent particles, without local fields or spin–orbit coupling. The free electrons' damping isn't calculated, but taken as 0.1 eV. The transitions between bands are smeared by 0.1 eV, and their lifetimes, which would smooth peaks and dips, are left out.", "A reflectance is a flat surface's at normal incidence, and the colour is that of its mirror reflection in daylight. They and ε are means over polarisations. The film is free-standing and has that mean ε, and the sunlight is AM1.5G. The sphere is far smaller than the wavelength, and a value for a range is a mean over photon energy. The dip is the lowest clear local minimum from 390 to 750 nm, and its place is only rough.", "The lowest plasmon is taken as the first energy at which ε₁ rises through zero with an ε₂ under 2, or under 5 if that zero is sharp. The strongest peak of energy loss can lie far higher. Over 8 eV ε₁ often grazes zero, so the plasmon can be many eV wide, and another zero could have counted. Its energy hasn't been tested against measurement."], "values": {"unscreened_plasma_energy_of_free_electrons_eV": 1.81, "least_unscreened_plasma_energy_over_polarisations_eV": 1.74, "polarisation_of_plasmon_and_onset": "along c", "lowest_plasmon_eV": 17.59, "interband_onset_eV": null, "reflectance_percent": {"450 nm": 37, "550 nm": 58, "633 nm": 62, "650 nm": 61}, "permittivity_at_633_nm": {"ε1": -4.8, "ε2": 27}, "dip_in_reflectance": {"wavelength_nm": 420, "reflectance_percent": 33}, "interband_ε2": {"0.5 eV": 33, "0.75 eV": 39, "1 eV": 30, "1.25 eV": 40, "1.5 eV": 33, "2 eV": 25, "3 eV": 8.5, "5 eV": 7.4}, "plasmonic_quality_−ε1/ε2_at_633_nm": 0.18, "colour_CIELAB": {"L*": 80, "a*": -2, "b*": 20, "C*": 20}, "sunlight_absorbed_by_an_opaque_piece_percent": 44, "daylight_through_a_10_nm_film_percent": 26, "width_of_hyperbolic_range_eV": 0.0, "absorption_of_a_small_sphere_in_water_um2_per_um3": {"400 to 700 nm": 17, "700 to 1350 nm": 3.4}, "mean_interband_ε2_from_800_to_2500_nm": 35}, "structure": {"cell": {"a": 7.549, "c": 3.92}, "sites": [["Hf", "3f", 0.3974, 0, 0], ["Zr", "3g", 0.754, 0, 0.5], ["Ge", "1a", 0, 0, 0], ["Sb", "2d", "1/3", "2/3", 0.5]], "relaxed_in": "r²SCAN", "starting_structure": "a calculated one from the Open Quantum Materials Database"}, "ground_state": {"method": "r²SCAN", "program": "dft", "energy_above_hull_meV_per_atom": 96, "magnetic_order": "none"}, "notes_on_the_results": {"notes": ["The free electrons' plasma energy is 1.81 eV (1.7 across c and 1.9 along c). The plasmon is given for light polarised along c, where the crystal conducts best. That polarisation's ε₁ first rises through zero at 0.26 eV, but with an ε₂ of 67 that is too damped to count as a plasmon. The lowest zero that is sharp, or has little loss, is the plasmon at 17.59 eV.", "Up to 8 eV, the mean ε₂ of the transitions between bands has local peaks of 41 at 1.3 eV, 17 at 3.8 eV and 10 at 7.2 eV. For light polarised along c, the ε₂ of the transitions between bands is already over 1 at 0.3 eV, the lowest energy that is looked at, so no onset is given. A clear window, in which it stays under 1 just above the plasmon, is looked for only where the plasmon lies under 5 eV.", "At 633 nm, depending on the polarisation, it reflects 64% across c and 57% along c, a contrast of 6 points by the unrounded values.", "Between 0.5 and 5 eV, a small sphere of it in water absorbs with its most prominent peak at 4.87 eV, where its cross-section for each volume is 64 μm² per μm³ and ε is −1.1 + 6.6i for the polarisation that absorbs most. The sphere's plasmon needs ε₁ near −3.5 and a small ε₂.", "From 4.96 eV to 5.68 eV, ε₁ is negative for one polarisation and positive for another, and that is the widest of several such stretches. But to count as hyperbolic it has to be larger in size than ε₂ in both, and no such range is 0.05 eV wide. Within that stretch it comes nearest at 5.28 eV, where ε is 1.5 + 8.6i across c and −0.76 + 8.9i along c.", "The remaining notes are on the crystal's structure and ground state.", "The crystal lies 96 meV per atom above another structure of this formula, one from OQMD in space group P-62m too but with its atoms arranged differently."]}, "run_times": {"this_property": ["r²SCAN single point with independent-particle optics (9 atoms, 396 k-points, 166 bands, k·p interpolation between the k-points): 3.8 min on 4 vCPUs (Intel Xeon)."]}}